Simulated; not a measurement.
{"formula": "C2H6MgO6", "space_group": "Pbca", "property": "electric field gradients and quadrupole couplings", "method": {"name": "r²SCAN+rVV10", "program": "dft", "known_error": "In our tests on 74 crystals, 83 quadrupole couplings of various elements lay typically 10% from the measured ones, and within 25% four times in five, though small ones can be far off."}, "notes": ["The gradients are for atoms at rest. Vzz is the tensor's principal value of largest size. A coupling is the size of eQVzz/h, for the isotope's tabulated quadrupole moment Q (Stone, IAEA, INDC(NDS)-0833, 2021). A site's number counts its element's sites in the structure's order.", "Our tests had no ²H. Where water or a CH₃, NH₃ or NH₄ group turns, a measured coupling is an average, and can be far smaller.", "The remaining notes are on the crystal's structure and ground state.", "The gap in r²SCAN+rVV10 is typically 20 to 30% too narrow, by our tests."], "structure": {"cell": {"a": 7.104, "b": 8.652, "c": 8.446}, "sites": [["Mg", "4a", 0, 0, 0], ["H", "8c", 0.0829, 0.1703, 0.314], ["H", "8c", 0.1409, 0.0054, 0.6218], ["H", "8c", 0.1506, 0.6179, 0.9834], ["C", "8c", 0.0206, 0.2414, 0.7358], ["O", "8c", 0.0191, 0.1032, 0.7826], ["O", "8c", 0.0429, 0.7167, 0.3963], ["O", "8c", 0.2158, 0.5297, 0.032]], "relaxed_in": "r²SCAN+rVV10", "starting_structure": "a calculated one from the Materials Project"}, "values": {"sites": {"Mg": {"Vzz_1e21_V_per_m2": -0.46, "asymmetry": 0.79, "Vzz_axis": "at 74° to its shortest bond (to O)", "isotope": "25Mg", "quadrupole_coupling_size_MHz": 2.23, "highest_NQR_line_MHz": 0.611}, "H1": {"Vzz_1e21_V_per_m2": 2.45, "asymmetry": 0.03, "isotope": "2H", "quadrupole_coupling_size_MHz": 0.169, "highest_NQR_line_MHz": 0.128}, "H2": {"Vzz_1e21_V_per_m2": 3.63, "asymmetry": 0.13, "isotope": "2H", "quadrupole_coupling_size_MHz": 0.251, "highest_NQR_line_MHz": 0.196}, "H3": {"Vzz_1e21_V_per_m2": 3.29, "asymmetry": 0.14, "isotope": "2H", "quadrupole_coupling_size_MHz": 0.227, "highest_NQR_line_MHz": 0.178}, "C": {"Vzz_1e21_V_per_m2": 4.44, "asymmetry": 0.49}, "O1": {"Vzz_1e21_V_per_m2": -13.1, "asymmetry": 0.51, "isotope": "17O", "quadrupole_coupling_size_MHz": 8.13, "highest_NQR_line_MHz": 2.33}, "O2": {"Vzz_1e21_V_per_m2": -11.7, "asymmetry": 0.57, "isotope": "17O", "quadrupole_coupling_size_MHz": 7.23, "highest_NQR_line_MHz": 2.05}, "O3": {"Vzz_1e21_V_per_m2": -14.1, "asymmetry": 0.75, "isotope": "17O", "quadrupole_coupling_size_MHz": 8.74, "highest_NQR_line_MHz": 2.41}}}, "ground_state": {"method": "r²SCAN+rVV10", "program": "dft", "energy_above_hull_meV_per_atom": 76, "magnetic_order": "none"}, "run_times": {"this_property": ["r²SCAN+rVV10 single point with electric field gradients (60 atoms, 72 k-points): 18 s on 16 vCPUs (AMD EPYC)."]}}